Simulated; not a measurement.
{"material": "AlN with La on 8.33% of the cation sites, with the dopants in quasi-random arrangement 4, stress-free", "wanted": "its permittivity, stiffness and piezoelectric constants", "series": ["AlN with 4 La on cation sites, in a cell of 48 formula units, stress-free: the dopants' arrangement changes", "AlN with 4 X on cation sites, in a cell of 48 formula units, with the dopants in quasi-random arrangement 4, stress-free: the element X changes", "AlN with n La on cation sites, in a cell of 48 formula units, with the dopants in quasi-random arrangement 4, stress-free: the number n changes"], "method": "Plane-wave PAW DFT in our DFT code, at 0 K, in a neutral periodic cell of 48 formula units, Al44La4N48, with a smooth cutoff centred at 570 eV (510 in HSE06). Structures were searched with the learned potential PET-MAD, and relaxed on the forces of r²SCAN+rVV10. The cations are in one fixed quasi-random arrangement. The cell's a and c are relaxed, and it keeps its hexagonal shape. Values in r²SCAN, PBEsol, LDA and HSE06 are each relaxed again in that functional, on its own lattice. Gaps are between the last filled and the first empty level on four k-points that include Γ, after a search for lower electronic states. Optical permittivities and Born charges are by perturbation theory, on k-points that our DFT code refines. The ions' harmonic response, the stiffness and the Berry phases are by finite differences on the k-point (¼, ¼, ¼), and in HSE06 on those four points.", "definitions": "Permittivities are relative and at fixed strain, stiffnesses are at fixed field, and piezoelectric constants are the proper ones. All are those of one domain, with no part from moving walls, hopping defects or a change of phase. Axis 3 is c, from a cation to the anion that it bonds along c, and the tensors are averaged about it. d33f = e33/C33 and e31f = e31 − e33·C13/C33 are a clamped film's, kt² = e33²/(e33² + ε₀·ε33·C33), and the sound speed is the longitudinal one at open circuit. The effective polar frequency is that at which one vibration with all the Born charges' strength would give the ions' part of the permittivity. The shifts are means along axis 3, for a field or a strain along it, and linearity is tested only there. Coordinations are Hoppe's effective ones.", "known_errors": ["Mean errors of r²SCAN+rVV10 against measurements at room temperature, with marks that were set beforehand: undoped wurtzites' stiffness, 5% on 15 values (mark 10%); undoped wurtzites' piezoelectric constants, 17% on 6 values (mark 20%); undoped wurtzites' static permittivity, 8% on 5 values (mark 15%); AlScN's stiffness, 5% on 14 values (mark 10%) and 8% on 6 changes with doping (mark 50%); AlScN's piezoelectric constants e, 10% on 11 values (mark 20%) and 22% on 2 changes with doping (mark 50%); AlScN's piezoelectric constants d, 13% on 7 values (mark 30%); d33 in wurtzite alloys other than AlScN, 57% on 4 values (mark 30%), which misses; their gain in d33, 37% on 6 changes with doping (mark 50%); AlN alloys' coupling, 36% on 7 values (mark 30%) and 65% on 2 changes with doping (mark 50%), which misses; AlN alloys' sound speed, 6% on 5 values (mark 7%) and 20% on 3 changes with doping (mark 50%); AlN alloys' static permittivity, 19% on 8 values (mark 20%); wurtzites' optical permittivity, 12% on 11 values (mark 10%) and 37% on 5 changes with doping (mark 50%), which misses.", "For AlN and its alloys alone, the sizes were off by these amounts: static permittivity −35 to +15% (9 values); constants e −13 to +24% (14 values); constants d −22 to +28% (9 values); coupling −4 to +94% (7 values); stiffness −16 to +14% (19 values); optical permittivity −6 to −3% (3 values).", "Most alloys' measured values are films' or resonators', and laboratories differ by up to about half, so that error may not all be the method's. Strained films, GaN's piezoelectric constants and hosts other than AlN, GaN and ZnO weren't checked against measurements.", "Against denser k-meshes, in three alloys, the semilocal permittivities, stiffnesses and e33 moved by 0.2% at most, and the shears' e by under 2%.", "In 8 polar cells VASP, along our DFT code's patterns of shifts, differed on average by 12.6% in the ions' part of ε33, 1.2% in e33 and 0.3% in C33.", "In 12 nitride alloys, the standard deviation between two or three quasi-random arrangements was 0 to 8% in e33, 1 to 12% in d33f and 0 to 5% in ε33."], "phases": {"wurtzite": {"static_permittivity_33": {"r²SCAN+rVV10": 11.22, "r²SCAN": 11.24, "PBEsol": 12.01, "LDA": 11.76, "HSE06": 11.06}, "static_permittivity_11": {"r²SCAN+rVV10": 9.42, "r²SCAN": 9.43, "PBEsol": 10.01, "LDA": 9.82, "HSE06": 9.25}, "optical_permittivity_33": {"r²SCAN+rVV10": 4.82, "r²SCAN": 4.8, "PBEsol": 5.28, "LDA": 5.19, "HSE06": 4.68}, "optical_permittivity_11": {"r²SCAN+rVV10": 4.69, "r²SCAN": 4.66, "PBEsol": 5.12, "LDA": 5.03, "HSE06": 4.54}, "e33_C_per_m2": {"r²SCAN+rVV10": 1.53, "r²SCAN": 1.47, "PBEsol": 1.63, "LDA": 1.7, "HSE06": 1.54}, "e31_C_per_m2": {"r²SCAN+rVV10": -0.57, "r²SCAN": -0.55, "PBEsol": -0.62, "LDA": -0.64, "HSE06": -0.58}, "e15_C_per_m2": {"r²SCAN+rVV10": -0.46, "r²SCAN": -0.44, "PBEsol": -0.48, "LDA": -0.52, "HSE06": -0.45}, "d33_pm_per_V": {"r²SCAN+rVV10": 6.3, "r²SCAN": 6.1, "PBEsol": 7.6, "LDA": 7.6, "HSE06": 6.4}, "d31_pm_per_V": {"r²SCAN+rVV10": -2.7, "r²SCAN": -2.6, "PBEsol": -3.2, "LDA": -3.2, "HSE06": -2.7}, "d15_pm_per_V": {"r²SCAN+rVV10": -4.9, "r²SCAN": -4.6, "PBEsol": -5.6, "LDA": -5.7, "HSE06": -4.6}, "d33f_pm_per_V": {"r²SCAN+rVV10": 4.56, "r²SCAN": 4.41, "PBEsol": 5.29, "LDA": 5.27, "HSE06": 4.62}, "e31f_C_per_m2": {"r²SCAN+rVV10": -1.07, "r²SCAN": -1.02, "PBEsol": -1.19, "LDA": -1.24, "HSE06": -1.09}, "thickness_coupling_kt2_percent": {"r²SCAN+rVV10": 6.5, "r²SCAN": 6.1, "PBEsol": 7.5, "LDA": 7.9, "HSE06": 6.8}, "C33_GPa": {"r²SCAN+rVV10": 335, "r²SCAN": 334, "PBEsol": 308, "LDA": 323, "HSE06": 333}, "C11_GPa": {"r²SCAN+rVV10": 335, "r²SCAN": 334, "PBEsol": 311, "LDA": 325, "HSE06": 335}, "C12_GPa": {"r²SCAN+rVV10": 137, "r²SCAN": 133, "PBEsol": 132, "LDA": 140, "HSE06": 135}, "C13_GPa": {"r²SCAN+rVV10": 109, "r²SCAN": 107, "PBEsol": 109, "LDA": 115, "HSE06": 111}, "C44_GPa": {"r²SCAN+rVV10": 95, "r²SCAN": 96, "PBEsol": 87, "LDA": 90, "HSE06": 97}, "sound_speed_along_c_km_per_s": {"r²SCAN+rVV10": 9.76, "r²SCAN": 9.75, "PBEsol": 9.44, "LDA": 9.57, "HSE06": 9.74}, "gap_eV": {"r²SCAN+rVV10": 3.36, "r²SCAN": 3.38, "PBEsol": 2.75, "LDA": 2.89, "HSE06": 4.21}, "lattice_constants_A": {"r²SCAN+rVV10": [3.177, 5.082], "r²SCAN": [3.182, 5.089], "PBEsol": [3.184, 5.084], "LDA": [3.159, 5.045], "HSE06": [3.179, 5.075]}, "what_explains_them_in_r²SCAN+rVV10": {"c_over_a": 1.599, "mean_u": 0.3822, "least_and_most_buckling_of_a_column_A": [0.38, 0.7], "volume_per_cation_site_A3": 22.21, "density_g_per_cm3": 3.761, "by_element": {"Al": {"coordination": 4.0, "bond_A": 1.905, "bader_charge_e": 2.49, "born_charge_11_33_e": [2.58, 2.72], "shift_against_N_pm_per_MV_per_cm": 0.26, "shift_against_N_pm_per_percent_of_strain": 0.88}, "La": {"coordination": 4.1, "bond_A": 2.298, "bader_charge_e": 1.79, "born_charge_11_33_e": [3.74, 3.85], "shift_against_N_pm_per_MV_per_cm": 0.33, "shift_against_N_pm_per_percent_of_strain": 2.07}, "N": {"coordination": 3.7, "bond_A": 1.909, "bader_charge_e": -2.43, "born_charge_11_33_e": [-2.68, -2.82]}}, "largest_shear_stress_that_the_held_shape_leaves_GPa": 0.7, "effective_polar_frequency_11_33_per_cm": [593, 537], "ions'_part_of_the_permittivity_33": {"linear": 6.39, "between fields of ±1 MV/cm": 6.39}, "with_the_ions_clamped": {"e33_C_per_m2": -0.54, "C33_GPa": 430}, "ions'_part_of_e33_C_per_m2": {"linear": 2.07, "between strains of ±0.5%": 2.07}}}}, "changes": {"from": "AlN with La on 8.33% of the cation sites, stress-free", "the wurtzite phase's static permittivity along c": {"r²SCAN+rVV10": -0.11, "r²SCAN": -0.11, "PBEsol": -0.1, "LDA": -0.09, "HSE06": -0.12, "methods_agree_on_the_sign": "yes"}, "the wurtzite phase's e33, in C/m²": {"r²SCAN+rVV10": 0.03, "r²SCAN": 0.02, "PBEsol": 0.02, "LDA": 0.02, "HSE06": 0.02, "methods_agree_on_the_sign": "yes"}, "the wurtzite phase's d33 with its plane clamped, in pm/V": {"r²SCAN+rVV10": 0.1, "r²SCAN": 0.1, "PBEsol": 0.1, "LDA": 0.12, "HSE06": 0.09, "methods_agree_on_the_sign": "yes"}, "the wurtzite phase's thickness coupling kt², in %": {"r²SCAN+rVV10": 0.2, "r²SCAN": 0.2, "PBEsol": 0.3, "LDA": 0.3, "HSE06": 0.3, "methods_agree_on_the_sign": "yes"}, "the wurtzite phase's C33, in GPa": {"r²SCAN+rVV10": -2, "r²SCAN": -2, "PBEsol": -2, "LDA": -2, "HSE06": -2, "methods_agree_on_the_sign": "yes"}}, "r²SCAN+rVV10_structure_of_the_wurtzite_phase": {"cell_A": [[9.532, 0.0, 0.0], [0.0, 11.006, 0.0], [0.0, 0.0, 10.164]], "fractional_positions": {"Al": "0.9986 0.0009 0.0004; 0.1517 0.2433 0.9968; 0.9994 0.1660 0.2479; 0.1602 0.4131 0.2625; 0.0075 0.9965 0.4959; 0.1615 0.2457 0.5020; 0.9971 0.1651 0.7499; 0.1580 0.4118 0.7435; 0.9947 0.4964 0.9969; 0.1631 0.7588 0.9965; 0.0026 0.6655 0.2482; 0.1617 0.9199 0.2489; 0.0010 0.5004 0.5018; 0.1650 0.7514 0.4978; 0.0008 0.6660 0.7473; 0.1607 0.9154 0.7493; 0.3145 0.0014 0.9929; 0.3227 0.1712 0.2615; 0.5016 0.4158 0.2738; 0.3261 0.9956 0.5101; 0.4993 0.2546 0.5001; 0.3237 0.1639 0.7426; 0.5045 0.4231 0.7344; 0.5034 0.7495 0.9893; 0.3313 0.6585 0.2631; 0.3270 0.4990 0.5006; 0.4969 0.7431 0.5091; 0.3295 0.6736 0.7405; 0.4955 0.9148 0.7629; 0.6837 0.0014 0.9912; 0.8419 0.2529 0.0003; 0.6785 0.1789 0.2554; 0.8383 0.4186 0.2492; 0.8391 0.2607 0.4999; 0.6733 0.1689 0.7555; 0.8334 0.4183 0.7498; 0.6746 0.5064 0.9969; 0.8390 0.7460 0.9996; 0.6673 0.6556 0.2454; 0.8479 0.9138 0.2405; 0.6724 0.5035 0.5002; 0.8428 0.7428 0.4940; 0.6712 0.6667 0.7483; 0.8382 0.9116 0.7606", "La": "0.4961 0.2498 0.0009; 0.3255 0.5127 0.0036; 0.4981 0.9125 0.2347; 0.6792 0.9986 0.5072", "N": "0.0041 0.0018 0.1864; 0.1630 0.2542 0.1908; 0.9966 0.1639 0.4381; 0.1607 0.4107 0.4496; 0.9949 0.9993 0.6867; 0.1600 0.2467 0.6855; 0.9935 0.1614 0.9388; 0.1371 0.3993 0.9268; 0.0040 0.5013 0.1878; 0.1713 0.7499 0.1898; 0.0066 0.6608 0.4367; 0.1693 0.9165 0.4379; 0.9969 0.5017 0.6885; 0.1609 0.7524 0.6844; 0.0049 0.6631 0.9388; 0.1548 0.9172 0.9359; 0.3028 0.0196 0.1777; 0.4966 0.2496 0.2306; 0.3301 0.1628 0.4506; 0.5011 0.4231 0.4600; 0.3294 0.9957 0.6971; 0.4997 0.2470 0.6954; 0.2990 0.1557 0.9235; 0.5237 0.4387 0.9143; 0.3302 0.4912 0.2350; 0.4948 0.7077 0.1711; 0.3305 0.6656 0.4497; 0.4753 0.9022 0.4614; 0.3265 0.5015 0.6938; 0.5044 0.7486 0.6958; 0.3299 0.7045 0.9202; 0.4996 0.9234 0.9583; 0.7006 0.0187 0.1855; 0.8411 0.2573 0.1887; 0.6725 0.1968 0.4382; 0.8381 0.4235 0.4379; 0.6669 0.9963 0.7332; 0.8350 0.2523 0.6883; 0.6964 0.1609 0.9357; 0.8319 0.4180 0.9394; 0.6673 0.4906 0.1908; 0.8327 0.7446 0.1869; 0.6668 0.6690 0.4366; 0.8685 0.8970 0.4225; 0.6743 0.5042 0.6844; 0.8353 0.7509 0.6861; 0.6746 0.6712 0.9365; 0.8428 0.9084 0.9457"}}, "run_times": ["one phase's search with PET-MAD, and its r²SCAN+rVV10 relaxations in our DFT code, 2 runs (96 atoms): 106 to 163 s each on 8 vCPUs (AMD EPYC).", "r²SCAN+rVV10 relaxations and responses to fields and strains, for 1 phase, in our DFT code (96 atoms): 445 s on 16 vCPUs (AMD EPYC).", "the phases relaxed again in r²SCAN, in our DFT code, with steps from PET-MAD (96 atoms): 84 s on 8 vCPUs (Intel Xeon).", "r²SCAN relaxations and responses to fields and strains, for 1 phase, in our DFT code (96 atoms): 502 s on 16 vCPUs (Intel Xeon).", "the phases relaxed again in PBEsol, in our DFT code, with steps from PET-MAD (96 atoms): 86 s on 8 vCPUs (Intel Xeon).", "PBEsol relaxations and responses to fields and strains, for 1 phase, in our DFT code (96 atoms): 760 s on 16 vCPUs (Intel Xeon).", "the phases relaxed again in LDA, in our DFT code, with steps from PET-MAD (96 atoms): 78 s on 8 vCPUs (Intel Xeon).", "LDA relaxations and responses to fields and strains, for 1 phase, in our DFT code (96 atoms): 203 s on 16 vCPUs (AMD EPYC).", "HSE06 relaxations and responses to fields and strains, for 1 phase, in our DFT code (96 atoms): 122 s on one H100."]}